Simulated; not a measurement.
{"formula": "ScAlCr2O6", "space_group": "R3", "property": "refractive index and optical absorption", "method": {"name": "r²SCAN+U by independent particles, moved to HSE06's gap, without excitons, local fields, phonons or spin–orbit coupling", "program": "dft", "known_error": "We have no test on magnets, and in our tests on 54 other crystals with direct gaps over 1.2 eV, it missed the refractive index measured below the gap by 3% on average."}, "notes": ["In a magnet one shift for all transitions is crude, and those within an ion's own shell, which colour many such crystals, are missing.", "The onsets share the error of HSE06's gap. In our tests on 44 magnetic insulators of 3d metals, HSE06 missed the measured gap, mostly an edge of absorption, by 0.7 eV on average, and was usually too wide.", "Coordinates of k are in the reciprocal axes of the conventional cell.", "The remaining notes are on the crystal's structure and ground state.", "In our tests on oxides, the gap in r²SCAN with a U missed measured ones by 0.5 eV on average, and was about as often too wide as too narrow.", "r²SCAN+U can choose the wrong magnetic order, or give one to a crystal that really has none."], "values": {"refractive_index_at_long_wavelengths": 2.06, "electronic_permittivity": 4.25, "refractive_index_at_589_nm": 2.11, "refractive_index_at_589_nm_by_polarisation": {"across c": 2.11, "along c": 2.1}, "birefringence_at_long_wavelengths": 0.012, "birefringence_at_589_nm": 0.011, "abbe_number": 31, "onset_of_direct_absorption_at_1_per_μm_eV": 4.51, "onset_above_band_gap_eV": 0.09, "onset_of_direct_absorption_at_10_per_μm_eV": 4.72, "direct_absorption_at_589_nm_per_μm": 0, "efficiency_of_an_ideal_solar_cell_0.5_μm_thick_by_direct_absorption_percent": 0.0}, "structure": {"cell": {"a": 5.021, "c": 13.595}, "sites": [["Sc", "3a", 0, 0, 0], ["Al", "3a", 0, 0, 0.4916], ["Cr", "3a", 0, 0, 0.2907], ["Cr", "3a", 0, 0, 0.795], ["O", "9b", 0.0152, 0.7173, 0.3938], ["O", "9b", 0.023, 0.3464, 0.5542]], "relaxed_in": "r²SCAN+U (U = 1 eV on Cr)", "starting_structure": "a calculated one from the Alexandria database"}, "ground_state": {"method": "r²SCAN+U", "program": "dft", "energy_above_hull_meV_per_atom": 45, "magnetic_order": "ferromagnetic"}, "notes_on_the_results": {"notes": ["Every transition is moved up by 1.49 eV, which makes the least direct gap 4.44 eV, as in HSE06. That is also its band gap, to within 0.02 eV.", "The transition across r²SCAN+U's least direct gap, at the zone-boundary point k = (0, 0.5, 1), is weak: its Kane energy 2|p|²/m is 0.04 eV, as a mean over polarisations (0.05 across c and 0.00 along c). The first transition at that point whose mean Kane energy is 1 eV or more lies 2.68 eV higher.", "The polarisations' onsets lie close together: their spread, from where one reaches 1 per μm to where all do, is 0.02 eV.", "Up to 11 eV, the mean ε₂, smoothed by 0.1 eV, has peaks of 2.2 at 5.4 eV, 6.0 at 7.6 eV, 5.7 at 8.7 eV and 5.4 at 10.4 eV."]}, "run_times": {"this_property": ["HSE06 single point with band energies (10 atoms, 4×4×4 k-mesh, bands at 3 k-points, spin-polarised): 22 s on 16 vCPUs (AMD EPYC).", "r²SCAN+U single point with independent-particle optics (10 atoms, 8×8×8 k-mesh, 82 bands, k·p interpolation between the k-points, spin-polarised): 38 s on 16 vCPUs (AMD EPYC).", "r²SCAN+U single point with independent-particle optics (10 atoms, 8×8×8 k-mesh, 1 k-point for the optics, 30 empty bands, spin-polarised): 31 s on 16 vCPUs (AMD EPYC).", "Together these used 24 vCPU-minutes."]}}